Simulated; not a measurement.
{"formula": "BaLa2O4", "space_group": "Pnma", "property": "point defect", "of": {"defect": "Ba on La's site", "site": ["La", "4c", 0.0844, 0.25, 0.3886]}, "method": {"name": "r²SCAN supercell at one k-point, searched from several starting structures in PBEsol, relaxed in VASP, given its energies by single points in our DFT code, corrected for its size, and set against HSE06's band edges", "program": "VASP 6.6.1 for the supercells' structures, with our DFT code for their energies, our DFT code for the band edges and the permittivity, and pydefect 0.10.1 for the correction", "known_error": "This sort of defect wasn't checked systematically, but donors' levels deeper than 0.1 eV were 0.4 eV from measured ones on average, and anion vacancies' 0.6 eV, and localised holes were up to 0.8 eV too deep; formation energies were 0.5 eV off for Schottky and Frenkel pairs, nearly all in halides, and a like calculation of neutral oxygen vacancies was 0.8 eV off. All those tests but the oxygen vacancies' had VASP's energies for the supercells, and not our DFT code's. The cells weren't relaxed again in our DFT code, which would usually change the energies only slightly. A capture's relaxation and emission peak are more sensitive to that."}, "notes": ["The remaining notes are on the crystal's structure and ground state.", "The gap in r²SCAN is typically 20 to 30% too narrow, by our tests."], "caution": "Some of these results are doubtful; see the notes after them.", "structure": {"cell": {"a": 10.715, "b": 3.703, "c": 12.652}, "sites": [["Ba", "4c", 0.2508, 0.25, 0.1456], ["La", "4c", 0.0733, 0.25, 0.8851], ["La", "4c", 0.0844, 0.25, 0.3886], ["O", "4c", 0.0684, 0.25, 0.5778], ["O", "4c", 0.2852, 0.25, 0.8219], ["O", "4c", 0.3726, 0.25, 0.5164], ["O", "4c", 0.4915, 0.25, 0.2837]], "relaxed_in": "r²SCAN", "starting_structure": "a calculated one from the Materials Project"}, "values": {"host_band_gap_eV": 4.55, "stable_charges": null, "transition_levels": [{"charges": "+1/0", "above_valence_band_eV": null, "below_conduction_band_eV": null}, {"charges": "0/-1", "above_valence_band_eV": null, "below_conduction_band_eV": null}], "formation_energy_with_fermi_level_at_valence_band_top_eV": {"+1": null, "0": 1.12, "-1": 1.92}, "formation_energy_with_fermi_level_in_mid_gap_eV": -0.36, "growth_for_these_energies": {"favours_the_defect": "most", "chemical_potentials_from_elements_at_0_K_eV": {"Ba": -4.42, "La": -7.6}, "in_equilibrium_with": ["O₂ gas at 1000 K and 1 bar", "solid BaO from the Materials Project"]}, "opposite_growth": {"chemical_potentials_from_elements_at_0_K_eV": {"Ba": 0.0, "La": -0.79}, "in_equilibrium_with": ["elemental Ba", "solid La₂O₃ from the Materials Project"], "adds_to_formation_energy_eV": 2.39}, "unpaired_electrons": {"+1": null, "0": 1, "-1": 0}, "capture_of_a_carrier": {"charge_before": 0, "captures": "electron", "zero_phonon_line_eV": 3.75, "relaxation_energy_eV": 0.86, "mean_phonon_energy_meV": 41, "huang_rhys_factor": 21.1, "classical_barrier_to_nonradiative_capture_eV": 2.43, "emission_peak_if_radiative_eV": 2.89, "emission_width_at_300_K_eV": 0.54}}, "ground_state": {"method": "r²SCAN", "program": "our DFT code", "energy_above_hull_meV_per_atom": 0, "magnetic_order": "none"}, "notes_on_the_results": {"notes": ["Charges from +3 to −1 were calculated, in a supercell of 84 atoms whose images lie 10.7 Å apart. There, at one mean-value k-point, away from Γ, VASP relaxed 18 defect structures with PBEsol, and then, with r²SCAN, the best at each charge that the defect held. A relaxation stops, often at its first step in the second functional, once it is predicted to gain under 4 meV more in the first or 8 meV in the second, and that gain is counted. One that runs out of steps may have up to 50 meV left. The size correction (after Kumagai and Oba) uses a static permittivity of 24 to 32 by axis. Of two sites it is on the one that is lowest at a charge of −1, by 0.28 eV in PBEsol. Its other charges were started only there, and on another site its levels may differ.", "Aligned by the mean electrostatic potential, HSE06's valence-band top lies 0.72 eV below r²SCAN's, and its conduction-band bottom 0.25 eV above r²SCAN's, whose gap is 3.58 eV with the supercell's settings. Unless it is said below, a deep level stays put while those edges move, so its depth changes by that edge's shift.", "The formation energies and levels are from single points in our DFT code with r²SCAN, at the same k-point, on the structures that VASP relaxed: the perfect cell's and the defect's at charges of +1 and −1, and also as the trapped hole distorts it. The elements' energies are our DFT code's too, as the chemical potentials are. The structures, the spins, the orbitals that decide which states count and the relaxation that follows a capture are VASP's. So are r²SCAN's own gap and band edges above, and the energy by which the perfect crystal traps a carrier, which therefore compares only roughly with the energies here. Any other structure's energy is VASP's, plus the two codes' difference at the nearest of those charges.", "The level (+1/0) isn't settled, since if the localised hole comes out too deep, it comes out too near the valence band. At the level (0/−1) the hole is localised on a single O (one with 3 Ba and 2 La neighbours). Its energy is taken from the orbital that it empties, in the distorted cell with that orbital filled, since r²SCAN would spread it out, and moves with the valence-band top from r²SCAN to HSE06.", "At a charge of −1, it has 6 O at 2.59 to 2.78 Å, where La had 6 O at 2.40 to 2.51 Å. At a charge of +1, it has 7 O at 2.54 to 3.09 Å, where La had 6 O at 2.40 to 2.51 Å, and lies 0.5 Å off the site, and one O atom has moved 1.0 Å off its site. At a charge of 0 the defect has the localised hole. 67% of its orbital is on one O, with 7% on one Ba and 13% in all on two more O nearby. The first O's 2 bonds to La, of 2.46 Å, lengthen by 0.16 Å, and its 3 bonds to Ba, of 2.59 to 2.80 Å, lengthen by 0.01 Å.", "At a charge of 0 the defect can capture an electron from the conduction-band bottom, which frees 3.75 eV. The atoms then move, by 3.1 amu^½ Å in mass-weighted distance, and give 0.86 eV to phonons, so the emission peaks at 2.89 eV. Of that relaxation, 0.31 eV is the correction for the cell's size, mostly for the ions' polarisation beyond it. The motion and its forces are only those within the cell. By the forces that set off that motion, the phonons' mean energy is 41 meV, and so the Huang–Rhys factor is 21. That makes the band 0.44 eV wide at half its height in the cold, and 0.54 eV at 300 K. The two states' parabolas cross 2.4 eV up, which is the classical barrier to capture without light. Any error in HSE06's gap passes into these energies. Stiff modes rule the phonons' mean energy, so the Huang–Rhys factor is a lower bound. In our tests in GaN, this method's emission peaks were 0.15 to 0.9 eV too low.", "Much of the conduction-band bottom lies on La, whose 4f levels r²SCAN misplaces, so the defect's levels are less sure than usual.", "By this method a hole also traps itself in the perfect crystal, by 0.44 eV, so no more than the rest of its depth binds it to the defect.", "O₂ is taken as no richer than at 1000 K and 1 bar, and all else is at 0 K. With the Fermi level less than 2.63 eV below the conduction-band bottom its energy is below zero, so it would form until it had pushed the Fermi level back.", "The charge 0 is stable by only 0.24 eV, which is within this method's error, so it may not be stable at all. This Ba has no valence electron left to give once the defect's charge is −1, so at +1 the further holes are on the host's atoms, some of which may have formed a new bond. Only the nearest neighbours are listed, so longer bonds may be left out. HSE06 often makes so wide a gap too narrow, by a few tenths of an eV or, in the widest, by over 2 eV, so levels may lie further from one edge or both than is given, and one just inside the true gap may be missed. The edges' error also passes into the formation energies of charged states, and of those with a shallow or localised carrier.", "With two or more holes, this defect may have a lower structure than the search found, since two O atoms can then bond, and not every pair was tried. So the values that this is likeliest to change aren't given, and the others are for the structures that were found.", "The remaining notes are on the crystal's structure and ground state.", "Learned potentials relaxed some other structures of this formula and put them higher, and DFT didn't calculate them, so one may still be lower."]}, "run_times": {"this_property": ["Our DFT code, r²SCAN single point, 5 runs: from 20 s (84 atoms, 1 k-point) to 1.7 min (84 atoms, 1 k-point, charged cell) on 4 vCPUs, summing to 4.3 min.", "Our DFT code, HSE06 single point with band energies (28 atoms, 12 k-points, bands at 2 k-points): 4.3 min on 16 vCPUs (AMD EPYC).", "Our DFT code, r²SCAN single point with band energies (28 atoms, 48 k-points, bands at 4 k-points): 13 s on 16 vCPUs (AMD EPYC).", "Our DFT code, r²SCAN single point with band energies (28 atoms, 48 k-points, bands at 13 k-points): 86 s on 4 vCPUs (Intel Xeon).", "Our DFT code, r²SCAN DFPT Γ-point phonons, permittivity and Born charges with their ground state (28 atoms, 20 k-points, further k-points of its own for the field's response): 88 s on 16 vCPUs (AMD EPYC).", "pydefect, finite-size charge corrections, 26 runs: 2 to 6 s each on 4 vCPUs, summing to 80 s.", "Its runs, timed or not, include those on the perfect crystal, and any on an element, but not those behind its hull of competing phases."]}}